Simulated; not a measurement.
{"material": "amorphous Si₆₆B₂₁Ca₁₃ oxynitride with 16% N", "family": "silicate glasses and oxynitrides", "design": {"base": "Si", "second": "Ca", "second_percent": 13, "third": "B", "third_percent": 21, "fourth": null, "fourth_percent": 0, "nitrogen": 16}, "nominal_atomic_percent": {"B": 7.97, "Ca": 4.93, "N": 9.93, "O": 52.11, "Si": 25.05}, "method": "One cell of this glass, which learned potentials quenched from the melt and DFT then relaxed. One cell's values scatter about the glass's. Springs kept the hot anions from pairing. So fast a quench leaves more disorder than a real glass has, and the composition may really crystallise or unmix. VASP then calculated the cells in r²SCAN+rVV10 at one k-point, without spin. A cell counts as relaxed if no force is over 0.15 eV/Å. A learned potential proposes how the ions follow a strain or a field, and directions in which it slides are pinned. That can leave one cell's modulus a fifth too high. The moduli are Voigt's averages, an upper bound. Neighbours are counted within 1.32 times the cation's usual distance to its three nearest anions, and their means are over the cations. The mean bond length averages each kind of bond's median. The formation energy is from the elements' crystals and molecules, whose runs had their own cutoff and k-meshes, with no correction. The electrons' responses are plain r²SCAN's. The spectrum is of independent electrons on a finer mesh, with the empty bands raised by HSE06's shift. Tauc's line is fitted where α is 30,000 to 200,000 per cm, and no gap is given where it ends well below the cells' lowest transitions. The index is at 633 nm, from ε∞ in a finite field, with that spectrum's dispersion.", "check_against_measurements": {"summary": "Against measurements on dense films and bulk glasses of oxides and oxynitrides, this method's mean error, and its root-mean-square error in a change, were: density 1% low and 5% (45 cases); Young's modulus 18% low and 21% (29 cases); index 1% high and 3% (34 cases); dielectric constant κ 3% low and 37% (76 cases); Tauc gap 13% low and 23% (31 cases, and 1 with no value). Over amorphous materials of all sorts, they were 1% high and 2% for 50 bond lengths, and 1% high and 13% for 53 coordination numbers. No formation energy or thermal conductivity was compared.", "properties": {"density": {"bar": "met", "least_change_taken_as_resolved": "12%"}, "Young's modulus": {"bar": "missed, with an error in a change of 21% (23% among films), against a bar of 11% and 64% for predicting no change", "least_change_taken_as_resolved": "26%"}, "refractive index": {"bar": "missed, with an error in a change of 4.1% among films, against a bar of 3.5% and 19% for predicting no change", "least_change_taken_as_resolved": "7%"}, "dielectric constant κ": {"bar": "missed, with an error in a change of 37% (45% among films), against a bar of 15% and 90% for predicting no change", "least_change_taken_as_resolved": "45%"}, "Tauc gap": {"bar": "missed, with an error in a change of 23%, against a bar of 9% and 39% for predicting no change", "least_change_taken_as_resolved": "26%"}, "mean bond length": {"bar": "missed, with an error in a change of 2.7% among films, against a bar of 2% and 22% for predicting no change", "least_change_taken_as_resolved": "4%"}, "mean coordination number": {"bar": "missed, with an error in a change of 13% (15% among films), against a bar of 10% and 69% for predicting no change", "least_change_taken_as_resolved": "17%"}}}, "caution": "Some of these results are doubtful; see the notes after them.", "atoms_in_the_cell": {"B": 8, "Ca": 5, "N": 10, "O": 52, "Si": 25}, "density_g_per_cm3": 2.431, "youngs_modulus_gpa": 64.628, "mean_coordination": 3.895, "mean_bond_length_angstrom": 1.732, "formation_energy_ev_per_atom": -2.598, "bulk_modulus_gpa": 49.982, "shear_modulus_gpa": 25.157, "failures": [], "structure_from_the_learned_potential": {"cubic_cell_side_angstrom": 10.989, "positions_angstrom": {"B": [[6.257, 9.081, 10.238], [4.927, 4.838, 3.283], [0.363, 6.027, 6.906], [3.263, 10.633, 10.705], [10.203, 4.062, 6.526], [8.523, 4.251, 4.764], [0.183, 2.605, 10.435], [7.957, 3.4, 6.962]], "Ca": [[4.458, 2.356, 0.965], [8.123, 8.189, 8.181], [3.752, 2.291, 5.953], [6.753, 2.412, 3.395], [3.719, 8.029, 9.843]], "N": [[1.814, 10.97, 2.884], [9.825, 4.554, 5.235], [10.002, 6.485, 3.251], [9.662, 9.05, 9.789], [6.282, 9.36, 0.516], [3.813, 10.455, 9.484], [6.966, 3.681, 7.958], [9.356, 3.135, 7.258], [10.121, 2.035, 0.23], [0.336, 10.23, 0.305]], "O": [[4.699, 4.144, 6.349], [1.922, 1.843, 4.889], [9.249, 0.887, 8.97], [0.804, 10.089, 8.267], [5.844, 5.652, 3.912], [5.268, 3.808, 2.498], [0.454, 6.578, 5.661], [2.925, 9.552, 0.598], [10.96, 1.114, 6.907], [0.919, 10.2, 5.512], [3.537, 9.089, 7.142], [0.534, 8.714, 3.254], [9.418, 8.677, 1.675], [7.64, 3.59, 5.596], [10.359, 6.188, 10.492], [1.119, 4.773, 3.804], [2.146, 5.218, 1.393], [7.336, 10.295, 5.638], [9.193, 8.935, 4.297], [0.313, 4.659, 7.12], [6.92, 7.863, 4.693], [0.16, 6.851, 7.968], [7.405, 1.996, 10.248], [2.713, 8.753, 4.494], [10.069, 4.151, 1.892], [8.679, 4.223, 10.113], [2.664, 0.778, 0.356], [2.548, 2.84, 2.557], [6.106, 8.764, 9.017], [7.215, 10.008, 2.985], [0.125, 1.983, 2.842], [1.133, 3.332, 0.077], [0.308, 2.472, 9.084], [3.608, 5.119, 3.568], [4.572, 6.429, 0.013], [6.573, 6.021, 6.525], [5.231, 0.18, 7.248], [7.876, 6.59, 9.495], [6.064, 4.091, 10.545], [1.269, 8.097, 9.853], [5.64, 1.373, 5.003], [2.646, 0.52, 7.18], [6.007, 0.921, 1.647], [8.48, 10.875, 0.528], [8.308, 5.946, 1.117], [8.559, 1.942, 2.381], [4.913, 9.833, 5.034], [8.111, 4.57, 3.503], [3.608, 4.012, 10.49], [4.5, 7.245, 5.58], [1.784, 5.631, 9.738], [4.974, 5.467, 8.61]], "Si": [[1.76, 10.596, 1.208], [5.938, 6.654, 5.148], [0.556, 6.66, 9.543], [3.89, 8.714, 5.575], [10.916, 5.631, 4.429], [10.18, 1.886, 8.073], [3.843, 10.56, 7.87], [7.296, 3.522, 9.661], [2.35, 4.476, 2.82], [8.805, 1.233, 10.52], [4.849, 5.128, 10.198], [7.616, 9.284, 4.366], [5.831, 10.982, 5.728], [9.675, 9.617, 0.389], [10.016, 8.189, 3.107], [5.73, 4.801, 7.321], [2.133, 4.565, 10.907], [9.928, 2.513, 1.895], [1.608, 1.683, 3.368], [0.312, 9.452, 9.674], [6.805, 10.558, 1.508], [8.755, 5.814, 10.523], [1.501, 9.722, 4.068], [9.075, 5.317, 2.376], [1.107, 10.973, 6.918]]}}, "structure_relaxed_by_dft": {"cubic_cell_side_angstrom": 11.023, "positions_angstrom": {"B": [[6.283, 9.151, 10.264], [4.938, 4.842, 3.312], [0.379, 6.035, 6.922], [3.278, 10.674, 10.731], [10.233, 4.076, 6.536], [8.544, 4.278, 4.773], [0.181, 2.62, 10.468], [7.984, 3.407, 6.974]], "Ca": [[4.472, 2.356, 0.997], [8.152, 8.22, 8.232], [3.76, 2.3, 5.972], [6.793, 2.427, 3.42], [3.736, 8.069, 9.956]], "N": [[1.822, 11.002, 2.894], [9.838, 4.6, 5.257], [10.034, 6.51, 3.247], [9.695, 9.082, 9.825], [6.288, 9.414, 0.513], [3.828, 10.481, 9.512], [6.994, 3.687, 7.978], [9.387, 3.144, 7.262], [10.153, 2.044, 0.23], [0.341, 10.262, 0.301]], "O": [[4.715, 4.144, 6.37], [1.932, 1.836, 4.904], [9.279, 0.904, 8.993], [0.804, 10.116, 8.288], [5.851, 5.668, 3.937], [5.284, 3.808, 2.526], [0.458, 6.597, 5.676], [2.929, 9.587, 0.605], [11.006, 1.129, 6.937], [0.922, 10.237, 5.531], [3.547, 9.123, 7.152], [0.528, 8.748, 3.272], [9.452, 8.711, 1.675], [7.661, 3.606, 5.605], [10.392, 6.21, 10.512], [1.104, 4.783, 3.814], [2.159, 5.225, 1.41], [7.347, 10.333, 5.64], [9.211, 8.956, 4.3], [0.319, 4.662, 7.127], [6.944, 7.884, 4.722], [0.192, 6.848, 7.998], [7.434, 2.006, 10.282], [2.715, 8.785, 4.506], [10.1, 4.156, 1.898], [8.709, 4.238, 10.129], [2.679, 0.785, 0.363], [2.547, 2.846, 2.569], [6.149, 8.813, 9.044], [7.232, 10.029, 2.988], [0.131, 1.987, 2.842], [1.139, 3.346, 0.076], [0.305, 2.492, 9.113], [3.612, 5.113, 3.595], [4.589, 6.43, 0.022], [6.577, 6.033, 6.55], [5.242, 0.172, 7.26], [7.897, 6.606, 9.523], [6.088, 4.1, 10.571], [1.275, 8.128, 9.884], [5.649, 1.384, 5.014], [2.652, 0.516, 7.208], [6.033, 0.936, 1.67], [8.511, 10.913, 0.524], [8.344, 5.953, 1.107], [8.59, 1.946, 2.389], [4.922, 9.868, 5.043], [8.14, 4.59, 3.502], [3.624, 4.017, 10.539], [4.517, 7.278, 5.592], [1.801, 5.653, 9.794], [4.99, 5.458, 8.639]], "Si": [[1.76, 10.631, 1.213], [5.953, 6.674, 5.171], [0.572, 6.683, 9.578], [3.896, 8.745, 5.585], [10.942, 5.657, 4.438], [10.212, 1.905, 8.096], [3.852, 10.587, 7.895], [7.32, 3.531, 9.683], [2.348, 4.482, 2.842], [8.835, 1.24, 10.549], [4.868, 5.132, 10.23], [7.633, 9.307, 4.374], [5.839, 11.019, 5.734], [9.708, 9.653, 0.387], [10.045, 8.218, 3.109], [5.749, 4.801, 7.345], [2.146, 4.574, 10.955], [9.962, 2.515, 1.897], [1.611, 1.68, 3.38], [0.308, 9.482, 9.698], [6.82, 10.596, 1.516], [8.789, 5.828, 10.546], [1.501, 9.757, 4.083], [9.11, 5.332, 2.372], [1.108, 11.009, 6.941]]}}, "notes_on_the_results": {"known_limit": "Over the 6 cells of amorphous Si₆₆B₂₁Ca₁₃ oxynitride with 16% N, 3 of the 48 B atoms have only two neighbours. The learned potential's fast quench often leaves such atoms, so boron's coordination here, and the properties that depend on it, needn't be a real glass's."}, "run_times": ["melt and quench on the learned potential PET-MAD-S 1.6 (with VASP's single points, to correct its pressure), 6 runs (100 to 103 atoms): 2,940 to 3,898 s each on 4 vCPUs (Intel Xeon).", "r²SCAN+rVV10 relaxation in VASP, 6 runs (100 to 103 atoms): 255 to 893 s each on 16 vCPUs (AMD EPYC, Intel Xeon).", "r²SCAN response to a field in VASP, 4 runs (100 atoms): 844 to 1,284 s each on 16 vCPUs (AMD EPYC, Intel Xeon).", "r²SCAN response to a field in VASP (again, by damped steps, as the Born charges had missed their sum rule), 2 runs (100 atoms): 1,314 to 1,530 s each on 16 vCPUs (Intel Xeon).", "r²SCAN+rVV10 force constants in VASP, 4 runs (100 atoms): 373 to 809 s each on 16 vCPUs (AMD EPYC, Intel Xeon).", "r²SCAN+rVV10 elastic constants in VASP, 6 runs (100 to 103 atoms): 841 to 1,609 s each on 16 vCPUs (AMD EPYC).", "HSE06 levels in VASP, 4 runs (100 atoms): 139 to 174 s each on 16 vCPUs (AMD EPYC).", "r²SCAN optical spectrum in VASP, 4 runs (100 atoms): 394 to 576 s each on 16 vCPUs (AMD EPYC, Intel Xeon)."]}